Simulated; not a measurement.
{"formula": "AgSn2Sb3", "space_group": "Cc", "property": "surface energy and work function", "of": {"face": "(0 1 0)", "termination": "AgSnSb2, with Sn2Sb2 at 2.32 Å beneath it as cut"}, "method": {"name": "r²SCAN+rVV10 on a slab", "program": "dft", "known_error": "In our r²SCAN tests, work functions were 0.2 eV too low on average and up to 0.7 (37 faces of 16 crystals), and five elements' mean surface energies within 21% of measurement; compounds' are untested."}, "notes": ["The surface stress is rough: in our test on one face of a metal, it went from 0.8 to 1.9 N/m with the mesh and the thickness.", "The cut breaks 3.4 Ag–Sb (2.71 Å) and 3.4 Sn–Sb (2.86 Å) bonds per nm², for the two new faces together.", "The slab is bare and stoichiometric. A learned potential (PET-OMat) chose its cut and starting positions, from which r²SCAN+rVV10 relaxed it. A reconstruction may have been missed, and no other thickness was tried.", "The values leave out spin–orbit coupling."], "values": {"surface_energy_J_per_m2": 0.59, "work_function_eV": 4.57, "tensile_surface_stress_averaged_over_directions_N_per_m": 0.1, "outer_atoms_move_out_from_slab_middle_A": {"Ag": -0.56, "Sn": -0.59, "Sb": 0.14}}, "structure": {"cell": {"a": 7.872, "b": 13.724, "c": 7.896, "beta": 109.16}, "sites": [["Ag", "4a", 0, 0.0844, 0], ["Sn", "4a", 0.0063, 0.2501, 0.5143], ["Sn", "4a", 0.0258, 0.4186, 0.0154], ["Sb", "4a", 0.3671, 0.0812, 0.1329], ["Sb", "4a", 0.3913, 0.2535, 0.6302], ["Sb", "4a", 0.4017, 0.423, 0.1416]], "relaxed_in": "r²SCAN+rVV10", "starting_structure": "a calculated one from the Alexandria database", "slab": {"atoms": 24, "thickness_A": 13.7, "surface_cell": {"a": 7.87, "b": 7.9, "gamma": 109.2}}}, "ground_state": {"method": "r²SCAN+rVV10", "program": "dft", "energy_above_hull_meV_per_atom": 73, "magnetic_order": "none"}, "notes_on_the_results": {"notes": ["Another cut of this face gives 0.65 J/m²."]}, "run_times": {"this_property": ["The learned potential PET-OMat, first guess at the structure, which DFT may not use (12 atoms): 8 s on 4 vCPUs (Intel Xeon).", "The learned potential PET-OMat, screening and relaxations of candidate slabs, 4 runs (at most 112 atoms): from 45 s (1 face) to 6.9 min (14 faces) on 16 vCPUs (AMD EPYC), summing to 10 min.", "r²SCAN+rVV10 relaxation in a fixed cell, 5 runs (cell with vacuum): from 57 s (24 atoms, 25 k-points, 6 steps) to 3.4 min (48 atoms, 12 k-points, 8 steps) on 16 vCPUs (AMD EPYC), summing to 10 min.", "r²SCAN+rVV10 single point, 9 runs: from 38 s (12 atoms, 441 k-points) to 3.4 min (48 atoms, 24 k-points, cell with vacuum) on 16 vCPUs, summing to 13 min.", "r²SCAN+rVV10 single point with band energies (24 atoms, 42 k-points, bands at 17 k-points, cell with vacuum): 4.8 min on 16 vCPUs (Intel Xeon).", "Together these used 10 vCPU-hours.", "These runs were for 5 cuts of its faces together."]}}